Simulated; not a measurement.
{"subject": "Diffusion of one Au adatom at an A step (with a square microfacet) of Re(0001)", "series": ["Adatoms at an A step (with a square microfacet) of Re(0001), in which the adatom changes", "Au adatoms at an A step (with a square microfacet) of metals' close-packed faces, in which the substrate's metal changes"], "substrate": "The cell has Re₁₀₈ and one adatom, in 8.25 × 19.58 Å at 90°, and is 24.9 Å high. It was cut from the hcp crystal (a = 2.752 Å in r²SCAN+rVV10, and r²SCAN+rVV10's c/a of 1.618), with close-packed rows along x, and its lowest 54 atoms are held. The slab is the vicinal (1 0 -1 8) face, whose straight steps have no kinks and lie only four or five rows apart. The clean slab was relaxed in each semilocal method, also from one random shake, which found nothing lower by over 0.02 eV. No other reconstruction was tried, whatever the real face does.", "method": {"r²SCAN+rVV10": "Plane-wave PAW in the DFT code, with a cutoff of 450 eV (the middle of a smooth one), 4 × 2 k-points shifted off Γ, Gaussian smearing of 0.15 eV extrapolated to zero, and a dipole correction. Sites and saddles were run without spin, unless a test of each found a lower magnetic state. Each site and saddle is converged to 0.03 eV/Å on DFT's own forces, and each saddle's DFT curvature along its path is negative or nearly zero, unless a doubt says otherwise. Forces had an SCF tolerance of 1e-6 eV an atom, which is looser than the default. Each energy had the default, and the program's search for lower electronic states.", "PBEsol": "Converged in the same way at its own lattice constant (-0.0%), with a cutoff of 420 eV. Its points began at r²SCAN+rVV10's, and it had no search of its own for other sites or paths.", "RPBE": "Converged in the same way at its own lattice constant (+1.2%), with a cutoff of 420 eV. Its points began at r²SCAN+rVV10's, and it had no search of its own for other sites or paths.", "search": "The learned potential PET-MAD-S v1.6.0 and then PET-OMat-S v1.0.0, corrected to this case's 33 r²SCAN+rVV10 points, proposed the structures. From 18 unlike places it found 6 sites and traced 4 paths between sites, and 2 exchanges with one surface atom, of which DFT followed the lowest if it came within about 0.6 eV of the hops. Every energy here is DFT's, but which sites a saddle joins, and the stability of each point in other directions, rest on that corrected potential. An exchange that DFT didn't follow can still end far below the adatom's lowest site.", "left_out": "The energies have no zero-point or thermal part, and no spin–orbit coupling. The cell is neutral, and the surface has no defects but those named."}, "known_errors": ["Against 5 measured barriers along steps, r²SCAN+rVV10's median error is 35% (0.27 eV), and against 10 measured Ehrlich–Schwoebel barriers it is 0.15 eV (120% of their mean size), with 0.68 eV the worst. PBEsol's are 39% and 136%, and RPBE's 30% and 98%. Always guessing the median measured value would err by 18% and 0.05 eV (44%), so both miss our marks. It was noticed afterwards that one measured descent probably counts from a trap at the step's brink. Counted so, r²SCAN+rVV10's median error falls to 0.10 eV (85%), which still misses. Real steps have kinks, at which descent can be easier. On flat faces, mostly of metals, r²SCAN+rVV10's barriers have a median error of 26% against 87 measurements, which misses our mark of 20%.", "Against 26 measured adsorption energies of metal atoms, nearly all on metals, r²SCAN+rVV10's median error is 26% (0.53 eV; always guessing the measured median gives 15%), and it binds too strongly in 21. That misses our mark of 10%.", "A harder search from other starts, begun on another potential, was made for 7 random cases of this sort (1 slower one had not ended, and may do worse). It changed none of 27 barriers by over 0.03 eV, and 1 more had a value in only one of the searches. Rearranged structures are only met by chance, and it met one over 0.1 eV below the usual search's lowest in none of those cases.", "In 4 random cases at steps, one more layer with a finer k-mesh and more vacuum changed barriers by a mean of 0.02 eV (4% of their mean size) and at most 0.05 eV, and adsorption energies by a mean of 0.01 eV (1% or less of their mean size) and at most 0.01 eV. It changed one case's Ehrlich–Schwoebel barriers by more, from +0.09 to -0.06 eV by a hop, and from -0.07 to -0.16 by exchange. Wider terraces weren't tried. "], "meanings": "An adsorption energy is from the clean slab and the free atom, and is negative where the atom binds. The terrace's hop runs along the step, between the first and second rows behind the edge's own. A barrier for descending counts from the lowest site at the brink, or from the terrace's if the brink has none. An Ehrlich–Schwoebel barrier is the descent's saddle less that of the terrace's hop. In an exchange the adatom takes the place of an atom of the edge, and pushes it out to the step's foot. Exchange on the terrace and along the foot isn't covered, though on some (100) faces it is the terrace's easier move.", "energies_eV": {"barrier for hopping on the terrace": {"r²SCAN+rVV10": 0.208, "PBEsol": 0.206, "RPBE": 0.161}, "barrier for hopping along the step's foot": {"r²SCAN+rVV10": 0.539, "PBEsol": 0.572, "RPBE": 0.43}, "barrier for descending by a hop": {"r²SCAN+rVV10": 0.179, "PBEsol": 0.21, "RPBE": 0.089}, "Ehrlich–Schwoebel barrier, by a hop": {"r²SCAN+rVV10": -0.106, "PBEsol": -0.076, "RPBE": -0.195}, "energy at the step's foot, from the terrace": {"r²SCAN+rVV10": -0.715, "PBEsol": -0.755, "RPBE": -0.488}, "adsorption energy at the step's foot": {"r²SCAN+rVV10": -4.578, "PBEsol": -4.559, "RPBE": -3.366}}, "agreement_between_methods": ["The barrier for hopping along the step's foot spans 0.142 eV among these 3 methods, or 28% of their mean size.", "The adsorption energy at the step's foot spans 1.212 eV among these 3 methods, or 29% of their mean size.", "They agree on the sign of each energy that more than one of them gives."], "rates_per_second": {"about": "At 25, 100, 250 and 400 °C, for crossing one copy of that saddle from the site that its barrier counts from, by transition-state theory with no tunnelling or recrossing. Every method takes r²SCAN+rVV10's prefactors, which treat the adatom alone, on a held slab, as a quantum harmonic oscillator. The prefactors haven't been checked against measurements, and an error of 0.1 eV in a barrier changes a rate 49-fold at 25 °C and 5.6-fold at 400 °C.", "hopping on the terrace": {"prefactor": "1.3e12, 1.3e12, 1.3e12, 1.3e12 (from vibrations of 1.6, 1.6 and 3.6 THz at the site, and 1.9 and 3.7 THz across the saddle)", "note": "The barrier is under 3 kT from 400 °C in RPBE. The motion is then no longer by separate hops, and the rate is only a scale.", "r²SCAN+rVV10": "4.1e8, 2.1e9, 1.3e10, 3.7e10", "PBEsol": "4.4e8, 2.2e9, 1.4e10, 3.8e10", "RPBE": "2.5e9, 9.0e9, 3.8e10, 8.3e10", "fastest_over_slowest": "6.2, 4.3, 2.8, 2.2"}, "hopping along the step's foot": {"prefactor": "3.1e12, 3.0e12, 3.0e12, 3.0e12 (from vibrations of 2.1, 2.4 and 3.4 THz at the site, and 1.6 and 3.6 THz across the saddle)", "r²SCAN+rVV10": "2.4e3, 1.6e5, 2.0e7, 2.8e8", "PBEsol": "6.6e2, 5.7e4, 9.4e6, 1.6e8", "RPBE": "1.6e5, 4.7e6, 2.2e8, 1.8e9", "fastest_over_slowest": "2.5e2, 83, 23, 12"}, "descending by a hop": {"prefactor": "1.2e12, 1.2e12, 1.2e12, 1.2e12 (from vibrations of 1.4, 1.6 and 3.6 THz at the site, and 1.8 and 3.7 THz across the saddle)", "note": "The barrier is under 3 kT from 100 °C in RPBE. The motion is then no longer by separate hops, and the rate is only a scale.", "r²SCAN+rVV10": "1.2e9, 4.7e9, 2.3e10, 5.6e10", "PBEsol": "3.5e8, 1.8e9, 1.2e10, 3.3e10", "RPBE": "3.8e10, 7.7e10, 1.7e11, 2.6e11", "fastest_over_slowest": "1.1e2, 43, 15, 8.1"}}, "sites_and_saddles_in_r²SCAN+rVV10": {"terrace site": {"nearest_neighbours_A": "3 Re at 2.70", "distance_beyond_the_edge's_row_A": -3.09, "height_over_the_edge's_row_A": 2.26, "most_displaced_atom_of_the_slab": "Re, by 0.06 Å", "adatom's_Bader_charge_e": -0.37, "adatom's_Hirshfeld_moment_muB": 0.0, "change_in_the_work_function_eV": -0.17, "atoms_around_the_adatom_A": "Au 0.00 0.00 0.00; Re 0.00 -1.14 -2.44; Re 1.41 1.24 -1.94; Re -1.41 1.24 -1.94; Re 2.76 -1.09 -2.48; Re -2.76 -1.09 -2.48; Re 0.00 3.56 -1.51"}, "saddle on the terrace": {"energy_over_the_terrace_site_eV": 0.208, "nearest_neighbours_A": "1 Re at 2.63, 1 Re at 2.65, 1 Re at 3.15", "distance_beyond_the_edge's_row_A": -3.56, "height_over_the_edge's_row_A": 2.35, "most_displaced_atom_of_the_slab": "Re, by 0.06 Å", "adatom's_Bader_charge_e": -0.35, "adatom's_Hirshfeld_moment_muB": 0.0, "change_in_the_work_function_eV": -0.15, "adatom's_rough_share_of_the_motion_along_the_path": 0.97, "atoms_around_the_adatom_A": "Au 0.00 0.00 0.00; Re 0.58 1.72 -1.91; Re -0.84 -0.66 -2.42; Re 1.92 -0.62 -2.41; Re -2.20 1.70 -1.94; Re 3.32 1.70 -1.96; Re 0.55 -2.95 -3.02"}, "site at the brink": {"energy_over_the_terrace_site_eV": -0.077, "nearest_neighbours_A": "2 Re at 2.70, 1 Re at 2.74", "distance_beyond_the_edge's_row_A": -0.65, "height_over_the_edge's_row_A": 2.24, "most_displaced_atom_of_the_slab": "Re, by 0.05 Å", "adatom's_Bader_charge_e": -0.4, "adatom's_Hirshfeld_moment_muB": 0.0, "change_in_the_work_function_eV": -0.07, "atoms_around_the_adatom_A": "Au 0.00 0.00 0.00; Re -1.41 1.15 -2.00; Re 1.41 1.15 -2.00; Re 0.00 -1.19 -2.47; Re -2.76 -1.16 -2.50; Re 2.76 -1.16 -2.50"}, "saddle of the descent by a hop": {"energy_over_the_terrace_site_eV": 0.102, "nearest_neighbours_A": "2 Re at 2.63", "distance_beyond_the_edge's_row_A": 0.56, "height_over_the_edge's_row_A": 2.25, "most_displaced_atom_of_the_slab": "Re, by 0.08 Å", "adatom's_Bader_charge_e": -0.39, "adatom's_Hirshfeld_moment_muB": 0.0, "change_in_the_work_function_eV": -0.05, "adatom's_rough_share_of_the_motion_along_the_path": 0.99, "atoms_around_the_adatom_A": "Au 0.00 0.00 0.00; Re 1.37 -0.06 -2.25; Re -1.37 -0.06 -2.25; Re 0.00 -2.34 -2.78; Re 0.00 -0.33 -4.46; Re -2.75 -2.32 -2.79; Re 2.75 -2.32 -2.79; Re -1.39 2.01 -3.85; Re 1.40 2.01 -3.85"}, "site at the step's foot": {"energy_over_the_terrace_site_eV": -0.715, "nearest_neighbours_A": "2 Re at 2.73, 2 Re at 2.76, 1 Re at 2.86", "distance_beyond_the_edge's_row_A": 2.34, "height_over_the_edge's_row_A": 0.23, "most_displaced_atom_of_the_slab": "Re, by 0.07 Å", "adatom's_Bader_charge_e": -0.47, "adatom's_Hirshfeld_moment_muB": 0.0, "change_in_the_work_function_eV": -0.01, "atoms_around_the_adatom_A": "Au 0.00 0.00 0.00; Re 1.44 -0.17 -2.31; Re -1.44 -0.17 -2.31; Re 1.39 -2.27 -0.72; Re -1.39 -2.27 -0.72; Re 0.00 2.14 -1.91; Re 0.00 -2.53 -2.89; Re -2.75 2.16 -1.94; Re 2.75 2.16 -1.94"}, "saddle along the step's foot": {"energy_over_the_terrace_site_eV": -0.176, "nearest_neighbours_A": "1 Re at 2.60, 1 Re at 2.76, 2 Re at 2.99", "distance_beyond_the_edge's_row_A": 2.79, "height_over_the_edge's_row_A": 0.26, "most_displaced_atom_of_the_slab": "Re, by 0.10 Å", "adatom's_Bader_charge_e": -0.4, "adatom's_Hirshfeld_moment_muB": 0.0, "change_in_the_work_function_eV": -0.04, "adatom's_rough_share_of_the_motion_along_the_path": 0.97, "atoms_around_the_adatom_A": "Au 0.00 0.00 0.00; Re 0.00 -0.57 -2.54; Re 0.00 -2.61 -0.88; Re 1.37 1.71 -2.03; Re -1.38 1.71 -2.03; Re 2.77 -0.58 -2.46; Re -2.77 -0.58 -2.46; Re 2.76 -2.65 -0.88; Re -2.77 -2.65 -0.88"}}, "clean_surface": {"work_function_eV": {"r²SCAN+rVV10": 4.76, "PBEsol": 4.76, "RPBE": 4.5}}, "free_atom": {"moment_muB": {"r²SCAN+rVV10": 1.0, "PBEsol": 1.0, "RPBE": 1.0}}, "run_times": ["r²SCAN+rVV10 relaxation of a bulk metal in the DFT code (2 atoms): 15 s on 8 vCPUs (AMD EPYC).", "r²SCAN+rVV10 relaxation of a clean slab (108 atoms): 1,430 s on 16 vCPUs (Intel Xeon).", "search for sites and paths on the learned potential PET-MAD-S v1.6.0 (109 atoms): 303 s on 8 vCPUs (AMD EPYC).", "r²SCAN+rVV10 single points that steer the search in the DFT code, 4 runs (109 atoms): 12 to 32 s each on one H100.", "search for sites and paths on the learned potential PET-OMat-S v1.0.0, corrected to the DFT points so far, 3 runs (109 atoms): 162 to 395 s each on 8 vCPUs (AMD EPYC, Intel Xeon).", "r²SCAN+rVV10 points that settle a minimum, and its search for lower states, in the DFT code, 3 runs (109 atoms): 59 to 80 s each on one H100.", "r²SCAN+rVV10 points that settle a saddle, and its search for lower states, in the DFT code, 3 runs (109 atoms): 69 to 95 s each on one H100.", "r²SCAN+rVV10 single point of a clean slab, with the search for lower states, in the DFT code (108 atoms): 2,062 s on 16 vCPUs (Intel Xeon).", "r²SCAN+rVV10 states of a free atom in the DFT code (1 atoms): 21 s on 8 vCPUs (AMD EPYC).", "r²SCAN+rVV10 single points for the adatom's vibrations in the DFT code, 6 runs (109 atoms): 32 to 36 s each on one H100.", "PBEsol relaxation of a bulk metal in the DFT code (2 atoms): 9 s on 8 vCPUs (AMD EPYC).", "PBEsol relaxation of a clean slab, 2 runs (108 atoms): 100 to 880 s each on 16 vCPUs (Intel Xeon 6975P-C).", "PBEsol single point of a clean slab, with the search for lower states, in the DFT code (108 atoms): 758 s on 16 vCPUs (Intel Xeon).", "PBEsol states of a free atom in the DFT code (1 atoms): 10 s on 8 vCPUs (AMD EPYC).", "PBEsol points that settle a minimum, and its search for lower states, in the DFT code, 3 runs (109 atoms): 33 to 41 s each on one H100.", "PBEsol points that settle a saddle, and its search for lower states, in the DFT code, 3 runs (109 atoms): 39 to 68 s each on one H100.", "RPBE relaxation of a bulk metal in the DFT code (2 atoms): 8 s on 8 vCPUs (AMD EPYC).", "RPBE relaxation of a clean slab, 2 runs (108 atoms): 94 to 1,008 s each on 16 vCPUs (Intel Xeon, Intel Xeon 6975P-C).", "RPBE single point of a clean slab, with the search for lower states, in the DFT code (108 atoms): 627 s on 16 vCPUs (Intel Xeon).", "RPBE states of a free atom in the DFT code (1 atoms): 9 s on 8 vCPUs (AMD EPYC).", "RPBE points that settle a minimum, and its search for lower states, in the DFT code, 3 runs (109 atoms): 39 to 45 s each on one H100.", "RPBE points that settle a saddle, and its search for lower states, in the DFT code, 3 runs (109 atoms): 39 to 65 s each on one H100."]}